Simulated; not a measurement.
{"formula": "RbNaMgP2O7", "space_group": "Pna2_1", "property": "refractive index and optical absorption", "method": {"name": "r²SCAN by independent particles, moved to HSE06's gap, without excitons, local fields, phonons or spin–orbit coupling", "program": "dft", "known_error": "In our tests on 54 crystals with direct gaps over 1.2 eV, it missed the refractive index measured below the gap by 3% on average, while Abbe numbers were about a quarter too high, and absorption near the edge was often only half the measured."}, "notes": ["The onsets share the error of HSE06's gap. In our tests on 19 crystals other than halides to which it gave over 6 eV, HSE06 missed the measured gap, mostly an edge of absorption, by 0.65 eV on average, and was usually too narrow.", "The remaining notes are on the crystal's structure and ground state.", "The gap in r²SCAN is typically 20 to 30% too narrow, by our tests."], "structure": {"cell": {"a": 14.702, "b": 5.161, "c": 9.472}, "sites": [["Rb", "4a", 0.0929, 0.0126, 0], ["Na", "4a", 0.1471, 0.5453, 0.3319], ["Mg", "4a", 0.1835, 0.0073, 0.5854], ["P", "4a", 0.0531, 0.4863, 0.6161], ["P", "4a", 0.2164, 0.4978, 0.7757], ["O", "4a", 0.0458, 0.5252, 0.1527], ["O", "4a", 0.0847, 0.7421, 0.5531], ["O", "4a", 0.0873, 0.2633, 0.5246], ["O", "4a", 0.107, 0.4565, 0.7684], ["O", "4a", 0.2341, 0.784, 0.7474], ["O", "4a", 0.2419, 0.413, 0.9234], ["O", "4a", 0.2432, 0.8156, 0.1661]], "relaxed_in": "r²SCAN", "starting_structure": "a measured one from the Crystallography Open Database"}, "values": {"refractive_index_at_long_wavelengths": 1.5, "electronic_permittivity": 2.26, "refractive_index_at_589_nm": 1.51, "refractive_index_at_589_nm_by_polarisation": {"along a": 1.51, "along b": 1.52, "along c": 1.51}, "birefringence_at_long_wavelengths": 0.007, "birefringence_at_589_nm": 0.007, "abbe_number": 81, "onset_of_direct_absorption_at_1_per_μm_eV": 7.67, "onset_above_band_gap_eV": 1.49, "onset_of_direct_absorption_at_10_per_μm_eV": 8.49, "direct_absorption_at_589_nm_per_μm": 0, "efficiency_of_an_ideal_solar_cell_0.5_μm_thick_by_direct_absorption_percent": 0.0}, "ground_state": {"method": "r²SCAN", "program": "dft", "energy_above_hull_meV_per_atom": 0, "magnetic_order": "none"}, "notes_on_the_results": {"notes": ["Every transition is moved up by 1.10 eV, which makes the least direct gap 6.17 eV, as in HSE06. That is also its band gap.", "The transition across r²SCAN's least direct gap, at Γ, is forbidden or nearly so: its Kane energy 2|p|²/m is under 0.01 eV. The first transition at that point whose mean Kane energy is 1 eV or more lies 1.60 eV higher.", "Direct absorption that is under 1 per μm, but can still matter in a thick piece, begins at the least direct gap of 6.17 eV.", "Some polarisation reaches 1 per μm at 7.42 eV, and at 7.77 eV all of them do, a spread of 0.35 eV. By axis, it is first reached at 7.77 eV along a, 7.42 eV along b and 7.72 eV along c.", "Up to 13 eV, the mean ε₂, smoothed by 0.1 eV, has a peak of 2.4 at 11.3 eV."]}, "run_times": {"this_property": ["HSE06 single point with band energies (48 atoms, 8 k-points, bands at 4 k-points): 42 s on 32 vCPUs (Intel Xeon).", "r²SCAN single point with independent-particle optics (48 atoms, 30 k-points, 310 bands, k·p interpolation between the k-points): 46 s on 16 vCPUs (AMD EPYC).", "r²SCAN single point with independent-particle optics (48 atoms, 30 k-points, 1 k-point for the optics, 93 empty bands): 36 s on 16 vCPUs (AMD EPYC).", "Together these used 44 vCPU-minutes."]}}